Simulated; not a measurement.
{"formula": "CaHfPt", "space_group": "P4/nmm", "property": "optical response and colour of a metal", "method": {"name": "r²SCAN", "program": "dft", "known_error": "In our tests on 21 metals, its reflectance near 633 nm missed the measured one by 4 percentage points in the median, but by 19 to 28 in copper, TiN and AuAl₂, and in an earlier test by 38 in VN."}, "notes": ["The spectrum is that of independent particles, without local fields or spin–orbit coupling. The free electrons' damping isn't calculated, but taken as 0.1 eV. The transitions between bands are smeared by 0.1 eV, and their lifetimes, which would smooth peaks and dips, are left out.", "A reflectance is a flat surface's at normal incidence, and the colour is that of its mirror reflection in daylight. They and ε are means over polarisations. The film is free-standing and has that mean ε, and the sunlight is AM1.5G. The sphere is far smaller than the wavelength, and a value for a range is a mean over photon energy. The dip is the lowest clear local minimum from 390 to 750 nm, and its place is only rough.", "The lowest plasmon is taken as the first energy at which ε₁ rises through zero with an ε₂ under 2, or under 5 if that zero is sharp. The strongest peak of energy loss can lie far higher."], "values": {"unscreened_plasma_energy_of_free_electrons_eV": 3.51, "least_unscreened_plasma_energy_over_polarisations_eV": 2.06, "polarisation_of_plasmon_and_onset": "across c", "lowest_plasmon_eV": 2.73, "interband_onset_eV": null, "width_of_clear_window_above_plasmon_eV": 0.0, "reflectance_percent": {"450 nm": 34, "550 nm": 50, "633 nm": 51, "650 nm": 49}, "permittivity_at_633_nm": {"ε1": 4.1, "ε2": 19}, "dip_in_reflectance": {"wavelength_nm": 420, "reflectance_percent": 24}, "interband_ε2": {"0.5 eV": 32, "0.75 eV": 19, "1 eV": 13, "1.25 eV": 9.7, "1.5 eV": 7.0, "2 eV": 18, "3 eV": 4.6, "5 eV": 7.7}, "colour_CIELAB": {"L*": 76, "a*": -5, "b*": 16, "C*": 17}, "sunlight_absorbed_by_an_opaque_piece_percent": 53, "daylight_through_a_10_nm_film_percent": 31, "width_of_hyperbolic_range_eV": 0.0, "absorption_of_a_small_sphere_in_water_um2_per_um3": {"400 to 700 nm": 23, "700 to 1350 nm": 8.9}, "mean_interband_ε2_from_800_to_2500_nm": 15}, "structure": {"origin_choice": 2, "cell": {"a": 4.632, "c": 7.025}, "sites": [["Ca", "2c", 0.25, 0.25, 0.3726], ["Hf", "2a", 0.75, 0.25, 0], ["Pt", "2c", 0.25, 0.25, 0.8122]], "relaxed_in": "r²SCAN", "starting_structure": "a calculated one from the Alexandria database"}, "ground_state": {"method": "r²SCAN", "program": "dft", "energy_above_hull_meV_per_atom": 8, "magnetic_order": "none"}, "notes_on_the_results": {"notes": ["The free electrons' plasma energy is 3.51 eV (4.0 across c and 2.1 along c). The plasmon is given for light polarised across c, where the crystal conducts best. That polarisation's ε₁ first rises through zero at 1.43 eV, but with an ε₂ of 7.8 that is too damped to count as a plasmon. The lowest zero that is sharp, or has little loss, is the plasmon at 2.73 eV. By axis, the lowest plasmons are: 2.73 eV (a zero at 1.43 eV is too damped) across c and 6.66 eV (a zero at 0.29 eV is too damped) along c.", "Up to 8 eV, the mean ε₂ of the transitions between bands has local peaks of 19 at 2.0 eV and 8.7 at 5.2 eV. For light polarised across c, the ε₂ of the transitions between bands is already over 1 at 0.3 eV, the lowest energy that is looked at, so no onset is given. It is over 1 at the plasmon, so no clear window, in which it would stay under 1, opens there.", "At 633 nm, depending on the polarisation, it reflects 53% across c and 48% along c, a contrast of 5 points.", "Between 0.5 and 5 eV, a small sphere of it in water absorbs with its most prominent peak at 2.68 eV, where its cross-section for each volume is 41 μm² per μm³ and ε is −0.78 + 4.7i for the polarisation that absorbs most. The sphere's plasmon needs ε₁ near −3.5 and a small ε₂.", "From 6.67 eV to 7.23 eV, ε₁ is negative for one polarisation and positive for another, and that is the widest of several such stretches. But to count as hyperbolic it has to be larger in size than ε₂ in both, and no such range is 0.05 eV wide. Within that stretch it comes nearest at 7.04 eV, where ε is −1.3 + 6.7i across c and 1.2 + 5.7i along c."]}, "run_times": {"this_property": ["r²SCAN single point with independent-particle optics (6 atoms, 384 k-points, 73 empty bands, k·p interpolation between the k-points): 11 min on 4 vCPUs (AMD EPYC)."]}}